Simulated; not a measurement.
{"formula": "YMnSe3", "space_group": "Pnma", "property": "relaxed structure and formation energy", "method": {"name": "r²SCAN", "program": "dft", "known_error": "On magnetic metals in our tests, it missed measured formation enthalpies by 0.08 eV per atom and volumes by 2% on average. Its competing phases and elements may have used any of our builds. Put on one zero, their energies agreed within 0.13 meV per atom in nine of ten, but about one magnetic run in fifty ended in another state."}, "notes": ["The hull is built from a list of measured and predicted phases of these elements, in the same method. Most of those were relaxed by a learned potential and then loosely by DFT, which in a few left the potential's cell as it was.", "In our tests the cohesive energies of 22 transition metals missed by 0.4 eV per atom on average, and a compound carries its elements' errors in proportion.", "The states at the Fermi level are averaged over about 0.1 eV.", "A label such as Se1 counts that element's sites, in the structure's order.", "Our list of phases has no other structure of this formula, so none was compared.", "Without a U, r²SCAN can turn an insulating sulfide or selenide with moments into a metal, as r²SCAN did GaV₄S₈ in our tests, though most such metals had no gap in HSE06 either.", "r²SCAN can give a metal moments that are too large, or that the real one lacks, and can choose the wrong order."], "values": {"formation_energy_eV_per_atom": -1.399, "energy_above_hull_meV_per_atom": 91, "cohesive_energy_eV_per_atom": 4.39, "band_gap_eV": 0.0, "states_at_fermi_level_per_eV_per_atom": 0.26, "unenhanced_sommerfeld_coefficient_mJ_per_K2_per_mol_of_atoms": 0.61, "density_g_per_cm3": 5.88, "volume_Å3_per_atom": 21.52, "magnetic_order": "ferromagnetic", "kind_of_order_is_decided_in_this_method": true, "net_moment_μB_per_formula_unit": 4.0, "dimensions_of_bonding": 3, "is_polar": false, "nearest_neighbours_Å": {"Mn–Se": 2.52, "Y–Se": 2.97}, "neighbours": {"Y": "9 Se at 2.97 to 3.20 Å", "Mn": "6 Se at 2.52 to 2.64 Å [MnSe₆ octahedron, angles 82 to 99°]", "Se1": "1 Mn at 2.52 Å and 4 Y (2 at 3.04 and 2 at 3.11 Å)", "Se2": "2 Mn at 2.64 Å (97° apart), 3 Y (2 at 2.97 and 1 at 3.14 Å) and 2 Se at 3.14 Å", "Se3": "3 Mn (1 at 2.53 and 2 at 2.59 Å) and 2 Y at 3.00 and 3.20 Å"}, "shortest_distances_of_other_pairs_Å": {"Mn–Mn": 3.52, "Y–Mn": 3.58, "Y–Y": 3.95}, "lowest_mixture_of_other_formulas": [{"formula": "Y2Se3", "space_group": "Fddd", "share_of_atoms": 0.5, "formation_energy_eV_per_atom": -2.198, "structure_is_from": "the Materials Project"}, {"formula": "MnSe2", "space_group": "P-3m1", "share_of_atoms": 0.3, "formation_energy_eV_per_atom": -0.675, "structure_is_by_analogy": true}, {"formula": "MnSe", "space_group": "F-43m", "share_of_atoms": 0.2, "formation_energy_eV_per_atom": -0.94, "structure_is_from": "the Materials Project"}], "energy_above_that_mixture_meV_per_atom": 91}, "structure": {"cell": {"a": 8.08, "b": 3.953, "c": 13.476}, "sites": [["Y", "4c", 0.0971, 0.25, 0.1709], ["Mn", "4c", 0.3415, 0.25, 0.949], ["Se", "4c", 0.1904, 0.25, 0.7857], ["Se", "4c", 0.3499, 0.25, 0.5092], ["Se", "4c", 0.4823, 0.25, 0.117]], "relaxed_in": "r²SCAN", "before_relaxation": {"source": "a guess, made by putting other elements into a known structure and scaling its cell", "space_group": "Pnma", "cell": {"a": 8.045, "b": 3.905, "c": 13.506}, "sites": [["Y", "4c", 0.0928, 0.25, 0.1716], ["Mn", "4c", 0.3394, 0.25, 0.9483], ["Se", "4c", 0.1922, 0.25, 0.7886], ["Se", "4c", 0.3398, 0.25, 0.5051], ["Se", "4c", 0.4869, 0.25, 0.1069]]}}, "notes_on_the_results": {"notes": ["DFT reaches this structure both by itself and after a learned potential has taken the relaxation's first steps. No distortion of lower symmetry was looked for, except any that an order of spins or orbitals brings, so the crystal may be unstable against one.", "Through its 9 Se, Y shares faces with 4 Y and 1 Mn, edges with 2 Y and 4 Mn, and corners with 4 Y and 5 Mn. Through its 6 Se, Mn shares a face with 1 Y, edges with 4 Y and 4 Mn, and corners with 5 Y.", "The formation energy is relative to hcp Y (ferromagnetic in r²SCAN, unlike the real metal; the moments lower that metal by about 40 meV per Y atom), antiferromagnetic δ-Mn (lower in r²SCAN than its usual form) and trigonal Se.", "The MnSe₂ in the mixture lies 46 meV per atom below a measured form, which is in space group Pa-3 (COD 1010097).", "The MnSe in the mixture lies 40 meV per atom below its usual form, which is in space group Fm-3m (COD 1541251).", "It has no gap, as the valence and conduction bands overlap, by at least 0.36 eV."]}, "run_times": {"relaxation_and_ground_state": ["The learned potential PET-OMat, first guess at the structure, which DFT may not use (20 atoms): 12 s on 4 vCPUs (Intel Xeon).", "r²SCAN single point, 2 runs (20 atoms, 24 k-points, spin-polarised): 26 to 27 s each on 4 vCPUs (AMD EPYC).", "r²SCAN single point, 17 runs (spin-polarised): from 17 s (20 atoms, 112 k-points, light settings) to 1.8 min (80 atoms, 32 k-points, light settings) on 16 vCPUs (AMD EPYC), summing to 12 min.", "r²SCAN relaxation, 4 runs (spin-polarised): from 16 s (20 atoms, 36 k-points, 5 steps) to 90 s (40 atoms, 56 k-points, 7 steps) on 16 vCPUs (AMD EPYC), summing to 4.0 min.", "r²SCAN single point with band energies, 4 runs (20 atoms, 210 k-points, spin-polarised): from 32 s (bands at 4 k-points) to 75 s (bands at 124 k-points) on 16 vCPUs (AMD EPYC), summing to 3.5 min.", "Together these used 5.3 vCPU-hours."]}}